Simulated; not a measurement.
{"material": "amorphous SiO₂/largely crystalline HfO₂ with an oxide layer of 75% P and 25% Dy", "family": "dipole layers between amorphous silica and largely crystalline hafnia", "design": {"dopant": "Dy", "codopant": "P", "share": 75}, "added_cations_1e14_per_cm2": {"Dy": 1.81, "P": 5.44}, "method": "Learned potentials made this structure. NEP89 quenched the two films, and PET-MAD relaxed them, and then, with every mass set to 25 u, melted the middle of the stack at 5000 K, held it at 3200 K for 4.5 ps, cooled it to 1400 K in 9 ps and then to 100 K, and relaxed it. r²SCAN in our DFT code at 500 eV (PAW, Γ point, dipole correction) then relaxed it for up to 12 steps, towards 0.12 eV/Å. Atoms tagged 0 stayed where the potentials put them, and those tagged 2 moved as one body. The undoped stacks' and crystalline oxides' values were calculated beforehand in our DFT code, with the same PAW files. A threshold shift is the vacuum step of a blank, which is the same stack with a layer of HfO₂, less this stack's. The learned potential is poor for open 4f shells, so it melted Y in place of Dy, and only the DFT relaxation tells the two apart. There Dy is trivalent, with its 4f electrons held in the core, so their levels are left out of the gap. In trials with P alone, no chain of bonds joined the silica to the hafnia in 3 of 16 cells. The shift of such a cell is that of two separate faces with the oxide between them, and not of a bonded gate stack.", "check_against_measurements": "This method missed its check: for six elements, differences between mean shifts were 0.32 V off, where 0.25 was allowed and predicting no change gives 0.44. That supports a large change's direction, and not its size. The other quantities are unchecked. Measured with Dy alone, in other stacks: about −0.25 V from a 1 nm cap, of which an unknown share reached the interface (Van Elshocht et al., Journal of Vacuum Science and Technology B 27, 209, 2009). No measured shift was compared for P.", "limits": "There is no silicon channel, gate metal or fixed charge, and the layer was put at the interface by hand. The potentials have no explicit long-range electrostatics. PET-MAD's energies favour large dipoles more than r²SCAN's do, so it probably exaggerates differences between layers. The slab's free faces can set its gap. The melt's height is fixed by an assumed volume for each oxide, which the added thickness mostly repeats.", "note": "This is one small glass. Its step scatters from glass to glass by 0.6 to 1.2 V, depending on the layer, so only the mean of many is a prediction. A state's shares are as our DFT code divides it among the atoms, and another division would give other shares.", "caution": "Some of these results are doubtful; see the notes after them.", "zero_of_the_shifts": "The blank only adds HfO₂ to HfO₂, which should shift nothing, yet its vacuum step lies 0.26 ± 0.05 V from that of the stack with no layer, for an unknown cause. So the zero of these shifts is unsure by about that much, and those from the blank were mostly more negative than the measured ones.", "threshold_shift_of_all_cells_V": {"mean": -0.463, "standard_error": 0.103, "cells": 126, "mean_from_the_stack_with_no_layer": -0.189}, "r2SCAN": {"vacuum_step_hafnia_less_silica_eV": -0.385, "slab_gap_eV": 4.055, "highest_filled_state_shares": {"Si": 0.0, "O": 0.95, "Hf": 0.04, "Dy": 0.0, "P": 0.0}, "lowest_empty_state_shares": {"Si": 0.0, "O": 0.45, "Hf": 0.52, "Dy": 0.01, "P": 0.02}, "threshold_shift_V": -1.456, "largest_force_left_eV_per_angstrom": 0.08, "dopants": {"Dy": {"effective_coordination_number": 5.0, "oxygen_bond_angstrom": 2.268, "share_of_its_oxygens_on_Si": 0.09, "share_of_its_oxygens_on_Hf": 0.36}, "P": {"effective_coordination_number": 3.93, "oxygen_bond_angstrom": 1.54, "share_of_its_oxygens_on_Si": 0.13, "share_of_its_oxygens_on_Hf": 0.57}}, "Si_O_Si_bridges": 46, "oxygens_on_one_Si": 4, "O_O_bonds": 0}, "structure_from_the_learned_potentials": {"cell_angstrom": [10.5, 10.5, 30.0], "elements": "Si O O O O Si Si O O O Si O Si O O Si Si O Si Si O O O O O O O Si O O Si O O O O O O O Si O Si Si O O Si O Si O O O O Si O O O O Si O O O Si O O Si O O Si O O Si Si Si O O O O Hf O O Hf Hf O O O O O Hf O O O O O Hf O O O Hf O O O O O O Hf O O Hf Hf Hf O O O O O Hf O O Hf Hf Hf O O Hf O O Hf O O O O Hf Hf O O Hf O Hf O Hf Hf O Hf Hf O O O O Dy O P O O O P O O O P O Dy O O P O P O O O P O", "tags": "11111010010010001101010101001101001111001001101010010010000111100101101111211121121112111212112221221111212212122111111222222121212211222212222211111111111111111111111111", "positions_angstrom": [[9.846, 3.378, 12.14], [9.868, 6.13, 11.069], [1.778, 8.532, 10.806], [6.419, 8.305, 12.234], [9.101, 4.585, 12.942], [1.683, 9.349, 5.87], [9.23, 6.84, 9.67], [3.358, 4.165, 8.466], [4.925, 0.256, 5.628], [8.41, 8.044, 10.467], [9.61, 0.079, 6.055], [5.833, 0.377, 8.095], [4.037, 1.128, 11.119], [0.012, 7.313, 8.747], [5.95, 8.423, 5.299], [5.747, 9.278, 8.365], [8.379, 2.22, 9.974], [5.875, 4.452, 12.218], [7.364, 8.308, 6.143], [6.206, 2.813, 12.19], [2.105, 6.207, 7.714], [0.926, 3.752, 12.326], [8.967, 1.576, 5.877], [9.518, 1.919, 12.772], [4.511, 8.769, 7.419], [5.554, 8.469, 9.735], [7.072, 8.589, 7.726], [4.584, 9.181, 5.825], [8.947, 0.782, 10.469], [2.747, 0.402, 11.763], [1.116, 0.447, 8.176], [4.726, 2.18, 12.068], [8.209, 4.13, 6.567], [3.106, 8.949, 5.147], [8.693, 7.312, 13.048], [4.456, 3.717, 14.182], [7.01, 2.514, 10.812], [5.185, 10.477, 11.09], [8.014, 2.541, 6.799], [8.266, 6.064, 8.467], [8.034, 8.392, 12.041], [0.682, 6.831, 7.342], [0.907, 7.991, 6.264], [0.293, 10.222, 12.152], [5.298, 8.894, 11.244], [1.533, 2.036, 8.161], [9.385, 0.485, 12.007], [8.243, 2.182, 8.371], [1.624, 4.802, 10.07], [2.145, 10.183, 7.182], [6.48, 2.259, 6.391], [1.514, 10.077, 11.142], [10.131, 0.107, 7.612], [10.202, 5.732, 6.686], [6.773, 2.388, 13.614], [7.892, 6.78, 5.974], [8.597, 5.654, 6.918], [3.987, 2.076, 7.201], [8.492, 9.428, 5.735], [1.98, 6.349, 12.098], [1.941, 4.784, 11.65], [3.456, 6.608, 9.94], [9.441, 3.325, 10.558], [5.31, 1.259, 6.832], [0.48, 10.253, 5.176], [3.618, 1.817, 9.732], [3.064, 2.584, 8.399], [1.117, 0.129, 9.715], [3.996, 8.236, 11.977], [2.675, 5.5, 9.034], [2.812, 7.402, 11.216], [9.695, 6.09, 12.751], [5.446, 6.307, 16.388], [7.96, 6.462, 16.491], [1.835, 9.267, 23.039], [1.663, 0.191, 16.45], [8.809, 0.954, 20.615], [6.52, 9.211, 15.08], [8.833, 9.267, 23.037], [5.379, 6.472, 20.714], [3.099, 9.161, 19.64], [3.585, 8.941, 24.852], [0.084, 0.327, 21.249], [6.826, 4.799, 14.889], [4.892, 8.148, 19.818], [1.831, 1.295, 22.837], [9.729, 6.265, 17.483], [1.627, 10.447, 19.156], [3.725, 5.366, 21.239], [5.334, 4.016, 23.037], [1.213, 3.249, 20.393], [8.835, 4.019, 23.041], [10.109, 3.587, 19.316], [3.926, 1.067, 17.281], [3.584, 1.248, 24.792], [0.083, 6.5, 24.802], [3.586, 10.38, 23.321], [8.509, 5.183, 19.025], [7.084, 6.499, 24.797], [1.835, 4.019, 23.036], [7.219, 7.716, 20.488], [6.54, 9.527, 17.517], [7.083, 0.07, 21.163], [8.786, 6.493, 20.613], [0.087, 3.689, 24.851], [5.282, 5.325, 19.022], [5.334, 7.795, 24.427], [0.083, 10.382, 23.322], [5.941, 2.911, 15.408], [7.083, 3.689, 24.853], [8.275, 2.879, 20.179], [0.083, 8.943, 24.85], [8.832, 1.295, 22.841], [2.071, 7.619, 20.212], [1.929, 5.725, 20.508], [4.408, 3.562, 16.678], [10.45, 5.348, 21.059], [6.797, 4.009, 19.26], [3.731, 5.233, 17.209], [8.833, 7.795, 24.428], [8.835, 6.546, 22.843], [3.586, 6.499, 24.799], [5.334, 2.544, 24.427], [5.332, 1.294, 22.841], [0.084, 1.249, 24.794], [6.642, 9.429, 19.542], [7.082, 8.94, 24.852], [10.05, 1.688, 18.831], [5.332, 6.542, 22.844], [8.584, 10.029, 19.2], [8.834, 2.544, 24.427], [1.833, 7.796, 24.431], [9.83, 7.361, 19.098], [4.883, 0.099, 19.31], [0.084, 5.134, 23.328], [5.335, 9.266, 23.035], [3.585, 5.133, 23.326], [7.085, 1.248, 24.798], [1.82, 1.303, 20.664], [7.085, 5.131, 23.326], [1.833, 6.546, 22.846], [1.834, 2.544, 24.423], [7.085, 10.382, 23.324], [3.584, 3.69, 24.851], [3.231, 10.408, 21.221], [6.57, 1.088, 16.047], [8.627, 10.138, 16.264], [4.639, 8.147, 14.567], [5.792, 2.289, 18.691], [7.096, 10.108, 16.189], [3.454, 4.38, 12.034], [3.435, 2.155, 19.508], [0.364, 6.198, 13.967], [4.588, 4.736, 13.07], [3.843, 10.069, 15.291], [7.023, 5.206, 21.088], [4.562, 6.159, 13.524], [3.115, 10.305, 16.599], [3.318, 9.08, 17.522], [10.322, 10.344, 17.756], [0.451, 7.267, 16.187], [0.02, 4.509, 17.606], [6.793, 5.522, 16.222], [2.327, 5.688, 15.688], [1.407, 6.777, 15.058], [6.91, 4.241, 17.154], [2.441, 5.323, 18.658], [2.298, 7.85, 14.498], [4.505, 1.455, 18.718], [8.33, 9.898, 12.54]]}, "structure_after_r2SCAN": {"cell_angstrom": [10.5, 10.5, 30.0], "elements": "Si O O O O Si Si O O O Si O Si O O Si Si O Si Si O O O O O O O Si O O Si O O O O O O O Si O Si Si O O Si O Si O O O O Si O O O O Si O O O Si O O Si O O Si O O Si Si Si O O O O Hf O O Hf Hf O O O O O Hf O O O O O Hf O O O Hf O O O O O O Hf O O Hf Hf Hf O O O O O Hf O O Hf Hf Hf O O Hf O O Hf O O O O Hf Hf O O Hf O Hf O Hf Hf O Hf Hf O O O O Dy O P O O O P O O O P O Dy O O P O P O O O P O", "tags": "11111010010010001101010101001101001111001001101010010010000111100101101111211121121112111212112221221111212212122111111222222121212211222212222211111111111111111111111111", "positions_angstrom": [[9.757, 3.292, 12.113], [9.766, 6.048, 11.016], [1.706, 8.497, 10.798], [6.363, 8.196, 12.114], [8.904, 4.47, 12.834], [1.683, 9.349, 5.87], [9.213, 6.839, 9.646], [3.358, 4.165, 8.466], [4.925, 0.256, 5.628], [8.429, 8.058, 10.435], [9.61, 0.079, 6.055], [5.833, 0.377, 8.095], [3.974, 1.085, 11.108], [0.012, 7.313, 8.747], [5.95, 8.423, 5.299], [5.747, 9.278, 8.365], [8.33, 2.16, 9.966], [5.746, 4.439, 12.108], [7.364, 8.308, 6.143], [6.136, 2.813, 12.139], [2.105, 6.207, 7.714], [0.819, 3.73, 12.276], [8.967, 1.576, 5.877], [9.436, 1.843, 12.756], [4.511, 8.769, 7.419], [5.481, 8.466, 9.712], [7.072, 8.589, 7.726], [4.584, 9.181, 5.825], [8.832, 0.701, 10.466], [2.67, 0.385, 11.751], [1.116, 0.447, 8.176], [4.672, 2.146, 12.028], [8.209, 4.13, 6.567], [3.106, 8.949, 5.147], [8.549, 7.222, 12.993], [4.203, 3.68, 13.986], [6.961, 2.512, 10.775], [5.117, 10.438, 11.086], [8.014, 2.541, 6.799], [8.266, 6.064, 8.467], [7.954, 8.34, 11.994], [0.682, 6.831, 7.342], [0.907, 7.991, 6.264], [0.21, 10.163, 12.125], [5.217, 8.853, 11.238], [1.533, 2.036, 8.161], [9.293, 0.407, 12.001], [8.243, 2.182, 8.371], [1.516, 4.828, 9.974], [2.145, 10.183, 7.182], [6.48, 2.259, 6.391], [1.448, 10.042, 11.137], [10.131, 0.107, 7.612], [10.202, 5.732, 6.686], [6.661, 2.412, 13.581], [7.892, 6.78, 5.974], [8.597, 5.654, 6.918], [3.987, 2.076, 7.201], [8.492, 9.428, 5.735], [1.865, 6.304, 12.07], [1.806, 4.762, 11.558], [3.425, 6.59, 9.971], [9.434, 3.22, 10.519], [5.31, 1.259, 6.832], [0.48, 10.253, 5.176], [3.593, 1.782, 9.714], [3.064, 2.584, 8.399], [1.085, 0.11, 9.706], [3.897, 8.24, 11.982], [2.675, 5.5, 9.034], [2.734, 7.37, 11.236], [9.492, 5.976, 12.662], [4.962, 6.208, 16.245], [7.458, 6.415, 16.428], [1.174, 8.966, 22.762], [1.094, 0.044, 16.168], [8.178, 0.686, 20.35], [5.999, 9.164, 14.751], [8.172, 8.966, 22.761], [4.732, 6.253, 20.464], [2.508, 8.909, 19.318], [2.924, 8.64, 24.575], [-0.563, 0.015, 20.963], [6.459, 4.812, 14.724], [4.293, 7.884, 19.455], [1.17, 0.994, 22.561], [9.246, 6.081, 17.328], [1.026, 10.181, 18.855], [3.104, 5.085, 20.964], [4.673, 3.714, 22.761], [0.622, 2.981, 20.169], [8.174, 3.718, 22.764], [9.517, 3.364, 19.124], [3.305, 0.923, 17.083], [2.923, 0.947, 24.515], [-0.578, 6.199, 24.525], [2.925, 10.079, 23.044], [7.93, 4.976, 18.818], [6.423, 6.198, 24.52], [1.174, 3.718, 22.759], [6.587, 7.45, 20.198], [5.954, 9.307, 17.186], [6.462, -0.235, 20.875], [8.176, 6.269, 20.39], [-0.574, 3.388, 24.574], [4.685, 5.1, 18.774], [4.673, 7.494, 24.151], [-0.578, 10.081, 23.045], [5.571, 2.846, 15.276], [6.422, 3.388, 24.576], [7.665, 2.626, 19.924], [-0.578, 8.642, 24.574], [8.171, 0.994, 22.564], [1.546, 7.345, 19.919], [1.312, 5.461, 20.265], [3.94, 3.384, 16.436], [9.81, 5.039, 20.798], [6.229, 3.793, 19.06], [3.285, 5.006, 17.116], [8.172, 7.494, 24.151], [8.174, 6.245, 22.567], [2.924, 6.198, 24.523], [4.672, 2.242, 24.15], [4.671, 0.993, 22.564], [-0.577, 0.948, 24.517], [6.047, 9.169, 19.23], [6.421, 8.639, 24.575], [9.486, 1.461, 18.627], [4.671, 6.241, 22.567], [7.967, 9.811, 18.884], [8.173, 2.243, 24.15], [1.172, 7.495, 24.154], [9.307, 7.136, 18.958], [4.314, -0.133, 19.041], [-0.576, 4.833, 23.052], [4.674, 8.964, 22.759], [2.924, 4.832, 23.049], [6.424, 0.947, 24.521], [1.176, 1.015, 20.396], [6.424, 4.83, 23.049], [1.172, 6.245, 22.57], [1.173, 2.243, 24.147], [6.424, 10.081, 23.047], [2.923, 3.389, 24.574], [2.584, 10.097, 20.93], [6.035, 0.967, 15.869], [8.077, 10.013, 15.995], [4.141, 7.996, 14.668], [5.183, 2.106, 18.478], [6.554, 9.985, 15.922], [3.343, 4.329, 11.8], [2.844, 1.891, 19.345], [0.136, 6.015, 13.866], [4.417, 4.706, 12.892], [3.33, 10.039, 15.022], [6.362, 4.951, 20.834], [4.314, 6.124, 13.345], [2.553, 10.191, 16.308], [2.782, 8.905, 17.162], [9.754, 10.186, 17.467], [0.021, 7.094, 16.081], [-0.551, 4.296, 17.429], [6.327, 5.465, 16.07], [2.039, 5.685, 15.568], [1.043, 6.703, 14.972], [6.41, 4.129, 16.951], [1.856, 5.025, 18.432], [1.832, 7.847, 14.41], [3.914, 1.244, 18.512], [8.25, 9.824, 12.555]]}, "notes_on_the_results": {"known_limit": "Where our DFT code holds a lanthanide's 4f shell in the core, it uses pslibrary's PAW files with an added f projector. That projector was set by agreement with VASP, so a repeat in VASP isn't wholly independent. "}, "run_times": ["melt and quench of 2 cells with the learned potential PET-MAD, 64 runs (170 atoms): 3,767 to 6,128 s each on 4 vCPUs (AMD EPYC).", "r²SCAN relaxation in our DFT code, 128 runs (170 atoms): 126 to 942 s each on 16 vCPUs (AMD EPYC, Intel Xeon).", "HSE06 single point in our DFT code, 4 runs (170 atoms): 458 to 932 s each on 16 vCPUs (AMD EPYC, Intel Xeon)."]}